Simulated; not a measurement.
{"subject": "Diffusion of one Mo adatom on Mo(110) with Ge in a quarter of its top layer", "series": ["Adatoms on Mo(110) with Ge in a quarter of its top layer, in which the adatom changes", "Mo adatoms on Mo(110), with a solute in a quarter of its top layer, in which the solute changes"], "substrate": "The cell has Mo₆₀Ge₄ and one adatom, in 10.89 × 10.89 Å at 109°, and is 22.2 Å high. It was cut from the bcc crystal (a = 3.143 Å in r²SCAN+rVV10), with close-packed rows along x, and its lowest 32 atoms are held. The added element's arrangement is a chosen model, p(2×2), and wasn't compared with others, such as mixed, clustered or misfitted ones. The clean slab was relaxed in each semilocal method, also from one random shake, which found nothing lower by over 0.02 eV. No other reconstruction was tried, whatever the real face does.", "method": {"r²SCAN+rVV10": "Plane-wave PAW in the DFT code, with a cutoff of 450 eV (the middle of a smooth one), 3 × 3 k-points centred on Γ, Gaussian smearing of 0.15 eV extrapolated to zero, and a dipole correction. Spin is collinear, with a free moment. Each site and saddle is converged to 0.03 eV/Å on DFT's own forces, and each saddle's DFT curvature along its path is negative or nearly zero, unless a doubt says otherwise. Forces had an SCF tolerance of 1e-6 eV an atom, which is looser than the default. Each energy had the default, and the program's search for lower electronic states.", "PBEsol": "Converged in the same way at its own lattice constant (-0.4%), with a cutoff of 420 eV. Its points began at r²SCAN+rVV10's, and it had no search of its own for other sites or paths.", "RPBE": "Converged in the same way at its own lattice constant (+1.0%), with a cutoff of 420 eV. Its points began at r²SCAN+rVV10's, and it had no search of its own for other sites or paths.", "search": "The learned potential PET-MAD-S v1.6.0 and then PET-OMAD-S v1.0.0, corrected to this case's 31 r²SCAN+rVV10 points, proposed the structures. From 14 unlike places it found 2 sites and traced 4 paths between sites, and 5 exchanges with one surface atom, of which DFT followed the lowest if it came within about 0.6 eV of the hops. Every energy here is DFT's, but which sites a saddle joins, and the stability of each point in other directions, rest on that corrected potential.", "left_out": "The energies have no zero-point or thermal part, and no spin–orbit coupling. The cell is neutral, and the surface has no defects but those named."}, "known_errors": ["No measurement on a strained, capped, alloyed or partly covered metal was compared. Against 87 measured barriers on flat faces, mostly of metals, r²SCAN+rVV10's median error is 26% (0.08 eV), more often too high than too low, which misses our mark of 20%. Between cases that share an adatom or a substrate and differ by over 0.1 eV, it has the right order in 169 of 186 pairs, with a mean error of 47% of the mean difference. The measurements have errors too, and those of different laboratories sometimes differ severalfold. On the 67 that all three have, the median errors are 25% in r²SCAN+rVV10, 26% in PBEsol and 19% in RPBE.", "Against 26 measured adsorption energies of metal atoms, nearly all on metals, r²SCAN+rVV10's median error is 26% (0.53 eV; always guessing the measured median gives 15%), and it binds too strongly in 21. That misses our mark of 10%.", "A harder search from other starts, begun on another potential, was made for 24 random cases of this sort. It changed none of 31 barriers by over 0.03 eV, and 2 more had a value in only one of the searches. Rearranged structures are only met by chance, and it met one over 0.1 eV below the usual search's lowest in 1 of those cases. In one its lowest site was 1.6 eV (20%) higher.", "In 15 random cases on flat metals, two more layers with a finer k-mesh and more vacuum changed barriers by a mean of 0.01 eV (2% of their mean size) and at most 0.03 eV, and adsorption energies by a mean of 0.04 eV (1% or less of their mean size) and at most 0.14 eV. In 1 case the larger cell gave no barrier. In one more the two cells' lowest sites were unlike structures, 2.8 eV apart.", "In 11 random cases on flat metals, a wider cell changed barriers by a mean of 0.01 eV (3% of their mean size) and at most 0.07 eV, and adsorption energies by a mean of 0.04 eV (1% of their mean size) and at most 0.11 eV. In one more the two cells' lowest sites were unlike structures, 1.1 eV apart."], "meanings": "An adsorption energy is from the clean slab and the free atom, and is negative where the atom binds. A barrier for hopping is the highest saddle on the lowest route that was found from the adatom's lowest site to a copy of it, less that site's energy. A structure counts as rearranged, and not as a site, if an atom of the slab has left its place, or if the adatom lies over 2 Å below where it would touch the slab from above (by covalent radii).", "energies_eV": {"barrier for hopping, in the easiest direction": {"r²SCAN+rVV10": 0.854, "PBEsol": 0.896, "RPBE": 0.849}, "adsorption energy": {"r²SCAN+rVV10": -4.059, "PBEsol": -5.205, "RPBE": -3.992}, "energy after an exchange, from the adatom's lowest site": {"r²SCAN+rVV10": -1.551}}, "not_found": ["The barrier for exchange with a surface atom isn't given in r²SCAN+rVV10, PBEsol and RPBE. Its saddle lies 0.54, 0.53 and 0.53 eV above the lowest site, but it begins at another site, and in r²SCAN+rVV10 the lowest way to there that was traced takes about 0.64 eV."], "agreement_between_methods": ["The barrier for hopping spans 0.047 eV among these 3 methods, or 5% of their mean size.", "The adsorption energy spans 1.213 eV among these 3 methods, or 27% of their mean size.", "They agree on the sign of each energy that more than one of them gives."], "rates_per_second": {"about": "At 25, 100, 250 and 400 °C, for crossing one copy of that saddle from the site that its barrier counts from, by transition-state theory with no tunnelling or recrossing. Every method takes r²SCAN+rVV10's prefactors, which treat the adatom alone, on a held slab, as a quantum harmonic oscillator. The prefactors haven't been checked against measurements, and an error of 0.1 eV in a barrier changes a rate 49-fold at 25 °C and 5.6-fold at 400 °C.", "hopping, in the easiest direction": {"prefactor": "1.8e12, 1.8e12, 1.8e12, 1.8e12 (from vibrations of 2.5, 3.7 and 7.0 THz at the site, and 5.2 and 7.0 THz across the saddle)", "r²SCAN+rVV10": "6.5e-3, 5.2e0, 1.1e4, 7.2e5", "PBEsol": "1.3e-3, 1.4e0, 4.2e3, 3.5e5", "RPBE": "7.9e-3, 6.1e0, 1.2e4, 7.9e5", "fastest_over_slowest": "6.2, 4.3, 2.8, 2.2"}}, "routes_in_r²SCAN+rVV10": {"barrier for hopping, in the easiest direction": "Routes of this height span the whole plane. On the corrected potential one of them has 2 moves, of 2.8 and 2.7 Å, and advances by (-1.8, 5.1) Å."}, "sites_and_saddles_in_r²SCAN+rVV10": {"lowest site": {"place": "a long bridge (the lattice's own site)", "nearest_neighbours_A": "2 Mo at 2.35", "height_over_the_clean_slab's_outermost_atom_A": 1.57, "most_displaced_atom_of_the_slab": "Ge, by 0.11 Å", "adatom's_Bader_charge_e": -0.02, "adatom's_Hirshfeld_moment_muB": 0.0, "change_in_the_work_function_eV": -0.45, "atoms_around_the_adatom_A": "Mo 0.00 0.00 0.00; Mo -1.04 -1.21 -1.73; Mo 0.79 1.38 -1.73; Ge 1.78 -1.25 -1.51; Mo -1.95 1.38 -1.73; Mo -0.07 0.05 -3.91; Mo -0.10 -3.79 -1.81; Mo 3.54 1.36 -1.81"}, "saddle of the hop": {"energy_over_the_lowest_site_eV": 0.854, "place": "a short bridge", "nearest_neighbours_A": "1 Mo at 2.22", "height_over_the_clean_slab's_outermost_atom_A": 1.53, "most_displaced_atom_of_the_slab": "Ge, by 0.43 Å", "adatom's_Bader_charge_e": 0.05, "adatom's_Hirshfeld_moment_muB": 0.0, "change_in_the_work_function_eV": -0.39, "adatom's_rough_share_of_the_motion_along_the_path": 0.85, "atoms_around_the_adatom_A": "Mo 0.00 0.00 0.00; Mo -1.43 0.08 -1.69; Ge 1.76 0.19 -1.62; Mo -0.47 -2.42 -1.69; Mo 0.42 2.56 -1.65; Mo 2.24 -2.45 -1.72; Mo -2.30 2.70 -1.74; Mo 0.42 -1.15 -3.84; Mo -0.42 1.39 -3.87"}, "saddle of the exchange, whose barrier isn't given": {"energy_over_the_lowest_site_eV": 0.544, "nearest_neighbours_A": "1 Mo at 2.45, 1 Ge at 2.47, 2 Mo at 2.48", "height_over_the_clean_slab's_outermost_atom_A": 0.88, "most_displaced_atom_of_the_slab": "Ge, by 1.46 Å, with its neighbours 1 Mo at 2.47, 1 Mo at 2.48, 2 Mo at 2.55 Å", "adatom's_Bader_charge_e": -0.05, "adatom's_Hirshfeld_moment_muB": 0.45, "cell's_moment_muB": 0.62, "change_in_the_work_function_eV": -0.05, "adatom's_rough_share_of_the_motion_along_the_path": 0.41, "atoms_around_the_adatom_A": "Mo 0.00 0.00 0.00; Mo -1.27 -1.79 -1.09; Ge 1.42 2.01 -0.04; Mo -2.00 0.99 -1.09; Mo 1.60 -1.56 -1.09; Mo -0.17 -0.23 -3.12; Mo -0.22 3.67 -1.07; Mo 3.54 1.01 -1.07; Mo 2.52 -0.20 -3.21; Mo -1.02 2.31 -3.21"}, "end of the exchange": {"energy_over_the_lowest_site_eV": -1.551, "nearest_neighbours_A": "1 Ge at 2.47, 1 Mo at 2.64, 2 Mo at 2.69, 1 Mo at 2.71, 2 Mo at 2.75, 2 Mo at 3.07, 1 Mo at 3.10", "height_over_the_clean_slab's_outermost_atom_A": -0.17, "most_displaced_atom_of_the_slab": "Ge, by 2.29 Å, with its neighbours 1 Mo at 2.47, 1 Mo at 2.51, 2 Mo at 2.85 Å", "place": "in the place of the atom that it pushed out", "adatom's_Bader_charge_e": 0.03, "adatom's_Hirshfeld_moment_muB": 0.0, "change_in_the_work_function_eV": 0.15, "atoms_around_the_adatom_A": "Mo 0.00 0.00 0.00; Ge 0.96 1.35 1.83; Mo -0.87 -1.23 -2.17; Mo -2.69 0.05 -0.05; Mo 0.94 -2.52 -0.05; Mo 0.96 1.35 -2.14; Mo -0.84 2.62 0.02; Mo 2.75 0.09 0.02; Mo 1.84 -1.20 -2.15; Mo -1.75 1.33 -2.15; Mo -1.79 -2.53 -0.07; Mo 1.94 2.75 0.00"}, "other site 1": {"energy_over_the_lowest_site_eV": 0.04, "place": "a long bridge (the lattice's own site)", "nearest_neighbours_A": "1 Mo at 2.38, 1 Ge at 2.48, 2 Mo at 2.56", "height_over_the_clean_slab's_outermost_atom_A": 1.35, "most_displaced_atom_of_the_slab": "Ge, by 0.40 Å", "adatom's_Bader_charge_e": -0.06, "adatom's_Hirshfeld_moment_muB": 0.0, "change_in_the_work_function_eV": -0.35, "atoms_around_the_adatom_A": "Mo 0.00 0.00 0.00; Mo 1.05 1.49 -1.54; Ge -1.17 -1.66 -1.42; Mo -1.75 1.16 -1.47; Mo 1.67 -1.26 -1.47; Mo -0.03 -0.05 -3.66; Mo -0.03 3.89 -1.54; Mo 3.68 1.27 -1.54"}}, "clean_surface": {"work_function_eV": {"r²SCAN+rVV10": 4.54, "PBEsol": 4.54, "RPBE": 4.27}, "top_layer's_d_band_centre_from_the_Fermi_level_eV": {"r²SCAN+rVV10": {"Mo": -0.21}}}, "free_atom": {"moment_muB": {"r²SCAN+rVV10": 6.0, "PBEsol": 6.0, "RPBE": 6.0}}, "run_times": ["r²SCAN+rVV10 relaxation of a bulk metal in the DFT code (1 atoms): 9 s on 8 vCPUs (AMD EPYC).", "r²SCAN+rVV10 relaxation of a clean slab (64 atoms): 378 s on 16 vCPUs (AMD EPYC).", "search for sites and paths on the learned potential PET-MAD-S v1.6.0 (65 atoms): 571 s on 8 vCPUs (AMD EPYC).", "r²SCAN+rVV10 single points that steer the search in the DFT code, 7 runs (65 atoms): 195 to 550 s each on 16 vCPUs (AMD EPYC, Intel Xeon).", "search for sites and paths on the learned potential PET-OMAD-S v1.0.0, corrected to the DFT points so far, 4 runs (65 atoms): 268 to 452 s each on 8 vCPUs (AMD EPYC).", "r²SCAN+rVV10 points that settle a minimum, and its search for lower states, in the DFT code, 3 runs (65 atoms): 573 to 803 s each on 16 vCPUs (AMD EPYC).", "r²SCAN+rVV10 points that settle a saddle, and its search for lower states, in the DFT code, 2 runs (65 atoms): 947 to 1,802 s each on 16 vCPUs (AMD EPYC).", "r²SCAN+rVV10 single point of a clean slab, with the search for lower states, in the DFT code (64 atoms): 569 s on 16 vCPUs (AMD EPYC).", "r²SCAN+rVV10 states of a free atom in the DFT code (1 atoms): 25 s on 8 vCPUs (AMD EPYC).", "r²SCAN+rVV10 single points for the adatom's vibrations in the DFT code, 2 runs (65 atoms): 173 to 306 s each on 16 vCPUs (AMD EPYC).", "PBEsol relaxation of a bulk metal in the DFT code (1 atoms): 7 s on 8 vCPUs (AMD EPYC).", "PBEsol relaxation of a clean slab, 2 runs (64 atoms): 33 to 381 s each on 16 vCPUs (AMD EPYC, Intel Xeon).", "PBEsol single point of a clean slab, with the search for lower states, in the DFT code (64 atoms): 293 s on 16 vCPUs (AMD EPYC).", "PBEsol states of a free atom in the DFT code (1 atoms): 10 s on 8 vCPUs (AMD EPYC).", "PBEsol points that settle a minimum, and its search for lower states, in the DFT code, 2 runs (65 atoms): 321 to 464 s each on 16 vCPUs (AMD EPYC).", "PBEsol points that settle a saddle, and its search for lower states, in the DFT code, 2 runs (65 atoms): 510 to 523 s each on 16 vCPUs (Intel Xeon).", "RPBE relaxation of a bulk metal in the DFT code (1 atoms): 7 s on 8 vCPUs (AMD EPYC).", "RPBE relaxation of a clean slab, 2 runs (64 atoms): 39 to 376 s each on 16 vCPUs (AMD EPYC).", "RPBE single point of a clean slab, with the search for lower states, in the DFT code (64 atoms): 335 s on 16 vCPUs (AMD EPYC).", "RPBE states of a free atom in the DFT code (1 atoms): 9 s on 8 vCPUs (AMD EPYC).", "RPBE points that settle a minimum, and its search for lower states, in the DFT code, 2 runs (65 atoms): 381 to 486 s each on 16 vCPUs (AMD EPYC).", "RPBE points that settle a saddle, and its search for lower states, in the DFT code, 2 runs (65 atoms): 647 to 674 s each on 16 vCPUs (AMD EPYC, Intel Xeon)."]}